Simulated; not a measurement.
{"material": "amorphous SiO₂/largely crystalline HfO₂ with an oxide layer of 75% Ba and 25% Ta", "family": "dipole layers between amorphous silica and largely crystalline hafnia", "design": {"dopant": "Ta", "codopant": "Ba", "share": 75}, "added_cations_1e14_per_cm2": {"Ba": 5.44, "Ta": 1.81}, "method": "Learned potentials made this structure. NEP89 quenched the two films, and PET-MAD relaxed them, and then, with every mass set to 25 u, melted the middle of the stack at 5000 K, held it at 3200 K for 4.5 ps, cooled it to 1400 K in 9 ps and then to 100 K, and relaxed it. r²SCAN at 500 eV (PAW, Γ point, dipole correction) then relaxed it for up to 12 steps, towards 0.12 eV/Å. Atoms tagged 0 stayed where the potentials put them, and those tagged 2 moved as one body. The undoped stacks' and crystalline oxides' values were calculated beforehand in the DFT code, with the same PAW files. A threshold shift is the vacuum step of a blank, which is the same stack with a layer of HfO₂, less this stack's.", "check_against_measurements": "This method missed its check: for six elements, differences between mean shifts were 0.32 V off, where 0.25 was allowed and predicting no change gives 0.44. That supports a large change's direction, and not its size. The other quantities are unchecked. No measured shift was compared for Ba.", "limits": "There is no silicon channel, gate metal or fixed charge, and the layer was put at the interface by hand. The potentials have no explicit long-range electrostatics. PET-MAD's energies favour large dipoles more than r²SCAN's do, so it probably exaggerates differences between layers. The slab's free faces can set its gap. The melt's height is fixed by an assumed volume for each oxide, which the added thickness mostly repeats.", "note": "This is one small glass. Its step scatters from glass to glass by 0.6 to 1.2 V, depending on the layer, so only the mean of many is a prediction. A state's shares are as the DFT code divides it among the atoms, and another division would give other shares.", "zero_of_the_shifts": "The blank only adds HfO₂ to HfO₂, which should shift nothing, yet its vacuum step lies 0.26 ± 0.05 V from that of the stack with no layer, for an unknown cause. So the zero of these shifts is unsure by about that much, and those from the blank were mostly more negative than the measured ones.", "threshold_shift_of_all_cells_V": {"mean": -1.09, "standard_error": 0.079, "cells": 127, "mean_from_the_stack_with_no_layer": -0.825}, "r2SCAN": {"vacuum_step_hafnia_less_silica_eV": -1.804, "slab_gap_eV": 3.994, "highest_filled_state_shares": {"O": 0.93, "Si": 0.04, "Hf": 0.0, "Ba": 0.03, "Ta": 0.0}, "lowest_empty_state_shares": {"O": 0.4, "Si": 0.0, "Hf": 0.6, "Ba": 0.0, "Ta": 0.0}, "threshold_shift_V": 0.778, "largest_force_left_eV_per_angstrom": 0.09, "dopants": {"Ba": {"effective_coordination_number": 5.56, "oxygen_bond_angstrom": 2.713, "share_of_its_oxygens_on_Si": 0.5, "share_of_its_oxygens_on_Hf": 0.38}, "Ta": {"effective_coordination_number": 4.65, "oxygen_bond_angstrom": 1.907, "share_of_its_oxygens_on_Si": 0.33, "share_of_its_oxygens_on_Hf": 0.33}}, "Si_O_Si_bridges": 43, "oxygens_on_one_Si": 10, "O_O_bonds": 0}, "structure_from_the_learned_potentials": {"cell_angstrom": [10.5, 10.5, 30.0], "elements": "O Si O Si O O O O O O Si O Si O O O O Si O Si O O O Si O O Si O O O O Si Si Si O O Si O Si O O O O O O O Si Si Si O Si O Si Si O Si O O O O Si O Si Si O O O O O O Si O O Hf O O O O O O O Hf O O Hf O O Hf Hf Hf Hf O O O O O Hf O O O O O Hf O Hf Hf Hf O Hf O Hf Hf O O O Hf O Hf Hf O O O O Hf O O O O O O Hf O O Hf O O Hf O O Hf Hf O O O O O Ba Ba O Ta O O Ba Ba O O Ba Ta Ba O O O O", "tags": "1000110001011011010110111001100111110001110011100010011110000100000001001121121222111222111222112121122121211221121121122122122221122211211222111111111111111111111", "positions_angstrom": [[1.245, 2.631, 10.566], [8.499, 0.38, 6.569], [6.005, 5.307, 8.161], [9.253, 5.872, 7.104], [6.404, 2.1, 12.314], [6.954, 3.568, 9.991], [2.183, 1.842, 8.349], [8.112, 10.235, 8.012], [0.698, 2.908, 6.429], [6.266, 8.981, 9.361], [9.8, 2.844, 7.276], [9.556, 5.396, 10.671], [0.937, 1.54, 9.434], [5.594, 0.103, 7.542], [2.907, 3.682, 12.208], [9.278, 10.031, 12.043], [1.512, 9.627, 8.018], [6.328, 7.984, 10.609], [10.091, 1.973, 8.613], [9.166, 6.824, 9.984], [4.507, 4.169, 10.114], [7.318, 10.379, 5.557], [6.864, 0.987, 9.935], [3.76, 4.792, 11.41], [6.356, 8.676, 12.024], [7.854, 5.862, 6.271], [1.434, 7.113, 6.254], [2.314, 10.212, 14.4], [2.755, 8.48, 9.965], [1.994, 0.681, 5.989], [9.397, 4.352, 7.642], [0.041, 9.492, 11.248], [2.169, 1.376, 14.561], [1.428, 3.013, 12.104], [8.241, 4.874, 12.989], [5.0, 7.067, 10.355], [5.011, 2.874, 6.354], [5.503, 6.865, 6.053], [4.252, 7.87, 6.061], [7.651, 7.047, 10.524], [4.07, 5.848, 15.459], [0.688, 0.131, 10.236], [9.069, 6.907, 8.367], [4.816, 9.271, 5.345], [10.116, 8.057, 10.488], [2.755, 5.981, 10.916], [7.238, 2.265, 10.948], [2.5, 8.381, 8.41], [2.096, 2.129, 6.745], [8.59, 2.023, 6.546], [3.515, 7.413, 10.886], [5.71, 4.23, 5.773], [5.738, 3.947, 9.037], [9.223, 4.282, 11.888], [8.782, 2.729, 11.397], [1.338, 8.955, 14.007], [0.222, 3.993, 12.541], [1.685, 7.072, 7.874], [0.053, 6.23, 6.136], [9.991, 10.393, 6.263], [1.025, 9.971, 6.488], [4.605, 5.493, 12.684], [6.66, 10.376, 8.724], [6.28, 5.552, 6.56], [3.852, 8.416, 7.528], [5.303, 1.534, 5.472], [3.381, 3.003, 6.32], [5.571, 2.79, 7.898], [1.128, 8.597, 5.66], [1.45, 1.713, 13.065], [5.718, 0.02, 5.919], [2.946, 6.941, 5.569], [8.49, 2.418, 19.796], [8.242, 9.25, 19.334], [6.43, 9.241, 22.835], [9.54, 5.195, 18.738], [8.341, 7.773, 20.774], [6.427, 3.994, 22.836], [10.012, 10.467, 19.048], [8.18, 3.668, 24.647], [8.18, 8.92, 24.648], [4.678, 5.109, 23.13], [1.126, 7.729, 20.638], [1.227, 0.032, 21.019], [10.023, 1.314, 20.525], [9.928, 9.242, 22.831], [1.186, 1.226, 24.594], [8.178, 10.357, 23.121], [2.758, 6.704, 16.873], [2.792, 1.441, 20.432], [7.84, 4.211, 19.112], [9.932, 1.268, 22.64], [4.68, 1.226, 24.594], [2.926, 3.995, 22.837], [6.486, 5.813, 18.96], [8.158, 0.12, 20.997], [4.68, 10.356, 23.122], [4.69, 0.444, 20.873], [1.177, 3.666, 24.655], [9.894, 7.983, 18.923], [7.819, 8.916, 17.421], [6.429, 6.518, 22.645], [2.928, 7.772, 24.226], [6.42, 0.358, 18.848], [2.928, 2.519, 24.222], [4.918, 4.307, 18.959], [9.929, 2.522, 24.222], [3.305, 5.671, 18.563], [1.221, 9.153, 19.237], [1.174, 8.919, 24.649], [1.179, 5.107, 23.129], [9.951, 6.464, 20.387], [4.916, 8.767, 17.189], [2.931, 1.272, 22.634], [1.723, 8.247, 17.53], [2.798, 6.482, 20.515], [4.674, 3.666, 24.65], [6.551, 6.797, 20.634], [4.682, 9.618, 18.98], [9.932, 3.991, 22.836], [8.172, 1.229, 24.592], [1.168, 5.289, 20.962], [1.185, 6.479, 24.598], [1.177, 10.358, 23.121], [8.143, 5.253, 20.972], [2.933, 6.522, 22.642], [2.927, 9.247, 22.84], [9.928, 6.518, 22.645], [8.18, 6.478, 24.6], [2.231, 7.607, 14.544], [6.563, 1.419, 20.478], [6.427, 1.269, 22.636], [4.68, 8.916, 24.648], [6.43, 7.77, 24.226], [1.044, 2.453, 20.078], [6.37, 3.725, 17.684], [9.929, 7.774, 24.224], [4.662, 5.576, 20.914], [3.443, 8.242, 19.806], [6.427, 2.521, 24.22], [8.181, 5.108, 23.127], [4.679, 6.476, 24.604], [2.798, 0.136, 18.904], [6.123, 3.338, 20.261], [5.06, 8.251, 14.565], [1.323, 5.573, 16.525], [4.94, 0.009, 13.048], [9.73, 7.08, 16.581], [6.191, 8.553, 19.837], [3.974, 6.974, 13.924], [7.321, 7.167, 15.447], [1.153, 8.988, 12.371], [8.384, 7.592, 13.138], [5.686, 3.68, 14.406], [10.394, 8.912, 14.689], [3.603, 2.838, 19.229], [1.35, 3.31, 17.611], [6.522, 8.714, 16.045], [9.262, 0.931, 14.056], [3.655, 1.977, 14.634], [7.004, 10.096, 14.915], [1.037, 1.756, 15.625], [3.62, 8.072, 12.338]]}, "structure_after_r2SCAN": {"cell_angstrom": [10.5, 10.5, 30.0], "elements": "O Si O Si O O O O O O Si O Si O O O O Si O Si O O O Si O O Si O O O O Si Si Si O O Si O Si O O O O O O O Si Si Si O Si O Si Si O Si O O O O Si O Si Si O O O O O O Si O O Hf O O O O O O O Hf O O Hf O O Hf Hf Hf Hf O O O O O Hf O O O O O Hf O Hf Hf Hf O Hf O Hf Hf O O O Hf O Hf Hf O O O O Hf O O O O O O Hf O O Hf O O Hf O O Hf Hf O O O O O Ba Ba O Ta O O Ba Ba O O Ba Ta Ba O O O O", "tags": "1000110001011011010110111001100111110001110011100010011110000100000001001121121222111222111222112121122121211221121121122122122221122211211222111111111111111111111", "positions_angstrom": [[1.265, 2.614, 10.575], [8.499, 0.38, 6.569], [6.005, 5.307, 8.161], [9.253, 5.872, 7.104], [6.464, 2.096, 12.314], [6.955, 3.576, 9.995], [2.183, 1.842, 8.349], [8.112, 10.235, 8.012], [0.698, 2.908, 6.429], [6.278, 8.987, 9.382], [9.8, 2.844, 7.276], [9.607, 5.391, 10.678], [0.94, 1.538, 9.433], [5.594, 0.103, 7.542], [2.93, 3.676, 12.214], [9.311, 10.026, 12.039], [1.512, 9.627, 8.018], [6.355, 7.944, 10.591], [10.091, 1.973, 8.613], [9.192, 6.808, 9.978], [4.491, 4.141, 10.093], [7.318, 10.379, 5.557], [6.862, 0.995, 9.927], [3.777, 4.776, 11.398], [6.4, 8.592, 12.028], [7.854, 5.862, 6.271], [1.434, 7.113, 6.254], [2.384, 10.15, 14.366], [2.77, 8.467, 9.962], [1.994, 0.681, 5.989], [9.397, 4.352, 7.642], [0.067, 9.482, 11.234], [2.245, 1.311, 14.551], [1.465, 2.981, 12.114], [8.278, 4.832, 12.977], [5.019, 7.045, 10.314], [5.011, 2.874, 6.354], [5.503, 6.865, 6.053], [4.252, 7.87, 6.061], [7.667, 6.998, 10.494], [4.178, 5.781, 15.387], [0.711, 0.12, 10.227], [9.069, 6.907, 8.367], [4.816, 9.271, 5.345], [10.126, 8.051, 10.479], [2.773, 5.974, 10.92], [7.271, 2.266, 10.932], [2.5, 8.381, 8.41], [2.096, 2.129, 6.745], [8.59, 2.023, 6.546], [3.546, 7.399, 10.866], [5.71, 4.23, 5.773], [5.738, 3.947, 9.037], [9.267, 4.254, 11.875], [8.823, 2.725, 11.342], [1.403, 8.898, 13.975], [0.253, 3.954, 12.556], [1.685, 7.072, 7.874], [0.053, 6.23, 6.136], [9.991, 10.393, 6.263], [1.025, 9.971, 6.488], [4.664, 5.469, 12.637], [6.66, 10.376, 8.724], [6.28, 5.552, 6.56], [3.852, 8.416, 7.528], [5.303, 1.534, 5.472], [3.381, 3.003, 6.32], [5.571, 2.79, 7.898], [1.128, 8.597, 5.66], [1.514, 1.68, 13.07], [5.718, 0.02, 5.919], [2.946, 6.941, 5.569], [8.63, 2.209, 19.735], [8.386, 9.042, 19.288], [6.574, 9.059, 22.786], [9.693, 4.984, 18.679], [8.48, 7.568, 20.72], [6.571, 3.812, 22.787], [10.148, 10.27, 18.992], [8.324, 3.486, 24.598], [8.324, 8.737, 24.599], [4.822, 4.926, 23.081], [1.263, 7.525, 20.577], [1.362, -0.168, 20.973], [10.162, 1.111, 20.472], [10.072, 9.06, 22.782], [1.33, 1.044, 24.546], [8.322, 10.175, 23.072], [2.904, 6.548, 16.843], [2.934, 1.246, 20.383], [7.986, 4.013, 19.059], [10.076, 1.085, 22.591], [4.824, 1.044, 24.545], [3.07, 3.813, 22.788], [6.641, 5.624, 18.907], [8.299, -0.079, 20.947], [4.824, 10.174, 23.073], [4.831, 0.247, 20.836], [1.321, 3.484, 24.606], [10.03, 7.78, 18.87], [7.926, 8.713, 17.392], [6.573, 6.336, 22.596], [3.072, 7.59, 24.177], [6.538, 0.186, 18.797], [3.072, 2.337, 24.173], [5.066, 4.114, 18.912], [10.073, 2.339, 24.174], [3.448, 5.488, 18.515], [1.358, 8.964, 19.187], [1.318, 8.737, 24.6], [1.323, 4.924, 23.08], [10.09, 6.264, 20.324], [5.038, 8.579, 17.168], [3.075, 1.09, 22.585], [1.86, 8.091, 17.477], [2.939, 6.29, 20.467], [4.818, 3.484, 24.601], [6.686, 6.602, 20.582], [4.819, 9.436, 18.949], [10.076, 3.809, 22.787], [8.316, 1.047, 24.543], [1.312, 5.097, 20.912], [1.329, 6.296, 24.549], [1.321, 10.176, 23.072], [8.292, 5.054, 20.916], [3.077, 6.34, 22.593], [3.071, 9.064, 22.791], [10.072, 6.336, 22.596], [8.324, 6.296, 24.551], [2.292, 7.542, 14.487], [6.712, 1.229, 20.425], [6.571, 1.086, 22.587], [4.824, 8.733, 24.599], [6.574, 7.588, 24.178], [1.18, 2.25, 20.055], [6.5, 3.532, 17.625], [10.073, 7.592, 24.175], [4.81, 5.382, 20.867], [3.576, 8.054, 19.772], [6.571, 2.338, 24.171], [8.325, 4.926, 23.078], [4.823, 6.293, 24.555], [2.937, -0.045, 18.86], [6.285, 3.156, 20.205], [5.126, 8.218, 14.546], [1.464, 5.434, 16.478], [5.041, -0.019, 13.027], [9.861, 6.933, 16.494], [6.326, 8.36, 19.803], [4.041, 6.951, 13.876], [7.409, 7.057, 15.349], [1.178, 8.948, 12.346], [8.486, 7.572, 13.077], [5.767, 3.672, 14.384], [10.47, 8.851, 14.682], [3.744, 2.66, 19.213], [1.466, 3.201, 17.617], [6.627, 8.586, 15.997], [9.347, 0.866, 14.099], [3.73, 1.905, 14.641], [7.118, 10.008, 14.926], [1.111, 1.666, 15.626], [3.678, 8.07, 12.311]]}, "run_times": ["melt and quench of 2 cells with the learned potential PET-MAD, 64 runs (163 atoms): 2,052 to 5,131 s each on 4 vCPUs (AMD EPYC, Intel Xeon).", "r²SCAN relaxation, 128 runs (163 atoms): 124 to 1,197 s each on 16 vCPUs (AMD EPYC, Intel Xeon).", "HSE06 single point, 4 runs (163 atoms): 412 to 1,347 s each on 16 vCPUs (AMD EPYC, Intel Xeon)."]}